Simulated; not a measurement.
{"material": "ZnO with Ca on 4.17% of the cation sites, stress-free", "series": ["ZnO with 2 X on cation sites, in a cell of 48 formula units, stress-free: the element X changes", "Wurtzites with 2 Ca on cation sites, in a cell of 48 formula units, stress-free: the host changes", "ZnO with n Ca on cation sites, in a cell of 48 formula units, stress-free: the number n changes"], "method": "Plane-wave PAW DFT in our DFT code, with static nuclei, in a neutral periodic cell of 48 formula units, Zn46Ca2O48. Structures were searched with the learned potential PET-MAD, which also proposed the steps, and relaxed on r²SCAN+rVV10's forces at the k-point (¼, ¼, ¼). Values in r²SCAN, PBEsol and LDA are each relaxed again in that functional, on its own lattice, and HSE06's are single points on the r²SCAN+rVV10 structures. Energies, gaps and charges are taken on four k-points that include Γ, after a search for lower electronic states, which also tries spin in the main method, and in the others if the gap is narrow. A gap is between the last filled and the first empty level there, a defect's included. The smooth cutoff is centred at 570 eV, or 510 eV in HSE06. The cell's size and c/a are free, and it keeps its hexagonal or cubic shape. The cations are in one fixed quasi-random arrangement. Coordinations are Hoppe's effective ones, with their weighted bond lengths. The layered structure is the wurtzite's own cell, relaxed with each column's mean buckling held at zero, so it needn't be a minimum. Rock salt and zinc blende have a quasi-random arrangement of their own. Two cells' levels are lined up by the mean electrostatic potential at their O atoms. There is no vibrational, surface or interface energy.", "known_errors": ["The checks against measurements give mean differences, for r²SCAN+rVV10 unless another method is named. Our marks were set beforehand. A value's is in brackets, and changes between compositions or stresses have to be within 50% of their size, with 80% going the right way.", "The lattice constant a, against AlScN and GaScN films: 0.8% off on 13 values (mark 1%); the changes are 31% off; 9 of 9 go the right way. This met our marks.", "The ratio c/a, against AlScN, AlBN, GaScN and ZnMgO films: 0.9% off on 20 values (mark 1.5%); the changes are 33% off; 12 of 12 go the right way. This met our marks.", "The HSE06 gap, against AlScN, AlBN, AlYN and ZnMgO films: 12% off on 13 values (mark 10%); the changes are 39% off; 7 of 8 go the right way. This missed our marks.", "The dopant's share past which rock salt is lower than wurtzite, against where it first appears in films: 33% off on 4 values (mark 25%). This missed our marks. It's 49% against 35 to 40% in AlScN, 37% against 58% in ZnMgO, and 19% against 30% in AlCrN.", "Other dopants weren't checked, nor the effects of vacancies or strain.", "VASP's r²SCAN+rVV10 differs by 1% on 7 energies (of 339 meV per formula unit on average).", "In undoped crystals, on 33 energies (of 350 meV per formula unit on average), the differences from the RPA are 3% for r²SCAN+rVV10, 5% for r²SCAN, 9% for PBEsol, 6% for LDA and 4% for HSE06.", "A doped cell's stress-free phases are searched twice, the second time harder. So a lower form may remain.", "Another quasi-random arrangement of the dopants changed 36 energies between phases by 5% on average, and 27 meV per formula unit at most."], "energy_over_the_wurtzite_phase_meV_per_formula_unit": {"layered hexagonal (held flat)": {"r²SCAN+rVV10": 100.4, "r²SCAN": 111.6, "PBEsol": 113.6, "LDA": 114.9, "HSE06": 124.2, "methods_agree_on_the_sign": "yes"}, "rock salt": {"r²SCAN+rVV10": 131.4, "r²SCAN": 185.4, "PBEsol": 201.1, "LDA": 190.5, "HSE06": 243.3, "methods_agree_on_the_sign": "yes"}, "zinc blende": {"r²SCAN+rVV10": 19.9, "r²SCAN": 20.4, "PBEsol": 16.2, "LDA": 15.4, "HSE06": 25.3, "methods_agree_on_the_sign": "yes"}}, "lowest_of_these": {"r²SCAN+rVV10": "wurtzite", "r²SCAN": "wurtzite", "PBEsol": "wurtzite", "LDA": "wurtzite", "HSE06": "wurtzite"}, "changes": {"from": "ZnO, stress-free", "the layered hexagonal (held flat) phase's energy over the wurtzite phase's, in meV per formula unit": {"r²SCAN+rVV10": -7.2, "r²SCAN": -7.2, "PBEsol": -8.1, "LDA": -9.5, "HSE06": -7.0, "methods_agree_on_the_sign": "yes"}, "the rock salt phase's energy over the wurtzite phase's, in meV per formula unit": {"r²SCAN+rVV10": -20.3, "r²SCAN": -20.5, "PBEsol": -23.1, "LDA": -26.2, "HSE06": -20.1, "methods_agree_on_the_sign": "yes"}, "the zinc blende phase's energy over the wurtzite phase's, in meV per formula unit": {"r²SCAN+rVV10": 2.5, "r²SCAN": 2.4, "PBEsol": 2.2, "LDA": 2.2, "HSE06": 2.4, "methods_agree_on_the_sign": "yes"}, "the wurtzite phase's gap, in eV": {"r²SCAN+rVV10": 0.12, "r²SCAN": 0.12, "PBEsol": 0.13, "LDA": 0.13, "HSE06": 0.11, "methods_agree_on_the_sign": "yes"}, "the wurtzite phase's last filled and first empty levels, in eV": {"HSE06": [-0.11, -0.01]}}, "phases": {"wurtzite": {"search": "PET-MAD relaxed 51 starts, of which 51 kept this phase, and r²SCAN+rVV10 refined 2.", "r²SCAN+rVV10": {"a_A": 3.247, "c_A": 5.208, "c_over_a": 1.604, "mean_u": 0.381, "least_and_most_buckling_of_a_column_A": [0.49, 0.64], "volume_per_cation_site_A3": 23.77, "by_element": {"Zn": {"coordination": 4.0, "bond_A": 1.969, "bader_charge_e": 1.29}, "Ca": {"coordination": 4.0, "bond_A": 2.191, "bader_charge_e": 1.53}, "O": {"coordination": 3.9, "bond_A": 1.973, "bader_charge_e": -1.3}}}, "r²SCAN": {"a_A": 3.257, "c_A": 5.224}, "PBEsol": {"a_A": 3.249, "c_A": 5.226}, "LDA": {"a_A": 3.208, "c_A": 5.165}, "gap_eV": {"r²SCAN+rVV10": 1.33, "r²SCAN": 1.38, "PBEsol": 0.85, "LDA": 0.94, "HSE06": 2.68}}, "layered hexagonal (held flat)": {"r²SCAN+rVV10": {"a_A": 3.433, "c_A": 4.458, "c_over_a": 1.298, "mean_u": 0.5, "least_and_most_buckling_of_a_column_A": [0.0, 0.0], "volume_per_cation_site_A3": 22.75, "by_element": {"Zn": {"coordination": 4.4, "bond_A": 2.027, "bader_charge_e": 1.31}, "Ca": {"coordination": 4.9, "bond_A": 2.217, "bader_charge_e": 1.52}, "O": {"coordination": 4.4, "bond_A": 2.032, "bader_charge_e": -1.32}}}, "r²SCAN": {"a_A": 3.439, "c_A": 4.485}, "PBEsol": {"a_A": 3.432, "c_A": 4.494}, "LDA": {"a_A": 3.392, "c_A": 4.429}, "gap_eV": {"r²SCAN+rVV10": 1.49, "r²SCAN": 1.54, "PBEsol": 1.0, "LDA": 1.12, "HSE06": 2.78}, "last_filled_and_first_empty_levels'_shifts_from_the_wurtzite_phase_eV": {"HSE06": [-0.06, 0.04]}}, "rock salt": {"search": "PET-MAD relaxed 51 starts, of which 51 kept this phase, and r²SCAN+rVV10 refined 2.", "r²SCAN+rVV10": {"a_A": 4.276, "volume_per_cation_site_A3": 19.55, "by_element": {"Zn": {"coordination": 6.0, "bond_A": 2.131, "bader_charge_e": 1.33}, "Ca": {"coordination": 6.0, "bond_A": 2.256, "bader_charge_e": 1.52}, "O": {"coordination": 5.9, "bond_A": 2.135, "bader_charge_e": -1.34}}}, "r²SCAN": {"a_A": 4.289}, "PBEsol": {"a_A": 4.285}, "LDA": {"a_A": 4.233}, "gap_eV": {"r²SCAN+rVV10": 1.7, "r²SCAN": 1.69, "PBEsol": 1.0, "LDA": 1.23, "HSE06": 2.9}, "last_filled_and_first_empty_levels'_shifts_from_the_wurtzite_phase_eV": {"HSE06": [0.02, 0.25]}}, "zinc blende": {"search": "PET-MAD relaxed 51 starts, of which 51 kept this phase, and r²SCAN+rVV10 refined 2.", "r²SCAN+rVV10": {"a_A": 4.563, "volume_per_cation_site_A3": 23.75, "by_element": {"Zn": {"coordination": 4.0, "bond_A": 1.968, "bader_charge_e": 1.28}, "Ca": {"coordination": 4.0, "bond_A": 2.189, "bader_charge_e": 1.53}, "O": {"coordination": 3.9, "bond_A": 1.972, "bader_charge_e": -1.29}}}, "r²SCAN": {"a_A": 4.577}, "PBEsol": {"a_A": 4.571}, "LDA": {"a_A": 4.513}, "gap_eV": {"r²SCAN+rVV10": 1.23, "r²SCAN": 1.27, "PBEsol": 0.75, "LDA": 0.84, "HSE06": 2.55}, "last_filled_and_first_empty_levels'_shifts_from_the_wurtzite_phase_eV": {"HSE06": [0.02, -0.1]}}}, "r²SCAN+rVV10_structure_of_the_wurtzite_phase": {"cell_A": [[9.74, 0.0, 0.0], [0.0, 11.247, 0.0], [0.0, 0.0, 10.415]], "fractional_positions": {"Zn": "0.9997 0.0016 0.9991; 0.1646 0.2518 0.9989; 0.0030 0.1678 0.2518; 0.1657 0.4197 0.2499; 0.9975 0.9993 0.5003; 0.1647 0.2573 0.5010; 0.0009 0.1667 0.7488; 0.1668 0.4178 0.7505; 0.9994 0.5000 0.0006; 0.1667 0.7477 0.9994; 0.0021 0.6669 0.2505; 0.1618 0.9132 0.2444; 0.9963 0.4990 0.5002; 0.1621 0.7454 0.4994; 0.0010 0.6654 0.7493; 0.1658 0.9154 0.7554; 0.3323 0.0008 0.0042; 0.5010 0.2500 0.9995; 0.3302 0.1732 0.2460; 0.4990 0.4118 0.2500; 0.5019 0.2556 0.5001; 0.3328 0.1681 0.7553; 0.4979 0.4160 0.7500; 0.3332 0.4999 0.0012; 0.4955 0.7506 0.9942; 0.3301 0.6670 0.2516; 0.5005 0.9184 0.2443; 0.3337 0.5005 0.4985; 0.5030 0.7462 0.5067; 0.3319 0.6657 0.7482; 0.5009 0.9180 0.7554; 0.6682 0.0014 0.0000; 0.8340 0.2485 0.0007; 0.6666 0.1660 0.2503; 0.8348 0.4104 0.2496; 0.6696 0.9986 0.4992; 0.8331 0.2472 0.4998; 0.6663 0.1668 0.7493; 0.8354 0.4141 0.7508; 0.6670 0.4949 0.9954; 0.8379 0.7531 0.9953; 0.8382 0.9216 0.2499; 0.6699 0.4968 0.5074; 0.8348 0.7516 0.5058; 0.6677 0.6660 0.7536; 0.8335 0.9188 0.7489", "Ca": "0.3333 0.0010 0.4928; 0.6672 0.6665 0.2466", "O": "0.0020 0.0047 0.1878; 0.1638 0.2548 0.1882; 0.0022 0.1666 0.4421; 0.1647 0.4221 0.4395; 0.0018 0.9999 0.6903; 0.1674 0.2510 0.6910; 0.0004 0.1672 0.9382; 0.1665 0.4181 0.9401; 0.9974 0.5003 0.1907; 0.1664 0.7474 0.1880; 0.9955 0.6638 0.4402; 0.1489 0.9062 0.4324; 0.9997 0.4992 0.6899; 0.1663 0.7504 0.6896; 0.0011 0.6650 0.9382; 0.1665 0.9157 0.9451; 0.3300 0.0034 0.1976; 0.5009 0.2470 0.1884; 0.3326 0.1877 0.4337; 0.5027 0.4212 0.4400; 0.3327 0.0004 0.7052; 0.4992 0.2495 0.6903; 0.3322 0.1675 0.9448; 0.4974 0.4157 0.9389; 0.3347 0.4999 0.1916; 0.4819 0.7571 0.1811; 0.3341 0.6681 0.4421; 0.5177 0.9051 0.4324; 0.3331 0.4996 0.6885; 0.5003 0.7508 0.6967; 0.3314 0.6645 0.9371; 0.5000 0.9194 0.9443; 0.6689 0.0002 0.1894; 0.8349 0.2451 0.1903; 0.6649 0.1659 0.4409; 0.8326 0.4132 0.4402; 0.6658 0.0002 0.6895; 0.8335 0.2485 0.6894; 0.6670 0.1674 0.9390; 0.8358 0.4142 0.9396; 0.6673 0.4812 0.1829; 0.8510 0.7607 0.1827; 0.6704 0.6631 0.4587; 0.8338 0.9157 0.4399; 0.6674 0.4983 0.6972; 0.8341 0.7509 0.6956; 0.6675 0.6662 0.9466; 0.8336 0.9196 0.9378"}}, "run_times": ["one phase's search with PET-MAD, and its r²SCAN+rVV10 relaxations in our DFT code, 6 runs (96 atoms): 79 to 241 s each on 8 vCPUs (AMD EPYC, AMD EPYC 9755, Intel Xeon).", "one route's r²SCAN+rVV10 relaxations and elastic bands in our DFT code, with starts and steps from PET-MAD (96 atoms): 955 s on 8 vCPUs (Intel Xeon).", "r²SCAN+rVV10 single points in our DFT code, with a search for lower electronic states and Bader charges (96 atoms): 2,046 s on 8 vCPUs (Intel Xeon).", "the phases, bands and saddle relaxed again in r²SCAN, in our DFT code, with steps from PET-MAD (96 atoms): 433 s on 8 vCPUs (Intel Xeon).", "r²SCAN single points in our DFT code, with a search for lower electronic states (96 atoms): 107 s on 8 vCPUs (AMD EPYC).", "the phases, bands and saddle relaxed again in PBEsol, in our DFT code, with steps from PET-MAD (96 atoms): 798 s on 8 vCPUs (Intel Xeon).", "PBEsol single points in our DFT code, with a search for lower electronic states (96 atoms): 181 s on 8 vCPUs (Intel Xeon).", "the phases, bands and saddle relaxed again in LDA, in our DFT code, with steps from PET-MAD (96 atoms): 806 s on 8 vCPUs (Intel Xeon).", "LDA single points in our DFT code, with a search for lower electronic states (96 atoms): 124 s on 8 vCPUs (AMD EPYC).", "HSE06 single points in our DFT code, with a search for lower electronic states (96 atoms): 40 s on one H100."]}